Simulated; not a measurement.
{"formula": "RbNaTlSb", "space_group": "R3m", "property": "refractive index and optical absorption", "method": {"name": "r²SCAN with spin–orbit coupling, by independent particles, with the shift that would give HSE06's gap without the coupling, and without excitons, local fields or phonons", "program": "dft", "known_error": "In our tests it missed 15 measured gaps of compounds of Tl, Pb or Bi by 0.4 eV on average, mostly too low, and eight refractive indices were 4% too high."}, "notes": ["Each transition is smeared by 0.1 eV, which limits how well an onset is placed.", "The remaining notes are on the crystal's structure and ground state.", "Without spin–orbit coupling, a narrow gap in r²SCAN+rVV10 of a compound of Sb, Te, Hg or Tl can be too wide as well as too narrow.", "With spin–orbit coupling a gap in r²SCAN+rVV10 is usually too narrow, so it needn't be nearer the real one than the gap without."], "values": {"refractive_index_at_long_wavelengths": 3.37, "electronic_permittivity": 11.3, "refractive_index_at_589_nm": 3.85, "refractive_index_at_589_nm_by_polarisation": {"across c": 4.18, "along c": 3.12}, "birefringence_at_long_wavelengths": 0.616, "birefringence_at_589_nm": 1.055, "abbe_number": null, "onset_of_direct_absorption_at_1_per_μm_eV": 0.98, "onset_above_band_gap_eV": 0.34, "onset_of_direct_absorption_at_10_per_μm_eV": 1.25, "direct_absorption_at_589_nm_per_μm": 33, "efficiency_of_an_ideal_solar_cell_0.5_μm_thick_by_direct_absorption_percent": 16.5}, "structure": {"cell": {"a": 5.187, "c": 18.793}, "sites": [["Rb", "3a", 0, 0, 0], ["Na", "3a", 0, 0, 0.4693], ["Tl", "3a", 0, 0, 0.2142], ["Sb", "3a", 0, 0, 0.7974]], "relaxed_in": "r²SCAN+rVV10", "starting_structure": "a calculated one from the Alexandria database"}, "ground_state": {"method": "r²SCAN+rVV10", "program": "dft", "energy_above_hull_meV_per_atom": 30, "magnetic_order": "none"}, "notes_on_the_results": {"notes": ["Every transition is moved up by 0.16 eV, which without the coupling would make the least direct gap 1.36 eV, as in HSE06. The coupling narrows r²SCAN's least direct gap by 0.38 eV, to 0.82 eV, which the shift makes 0.98 eV. It narrows r²SCAN's band gap by 0.29 eV, and the same change turns the 0.94 eV in HSE06 into 0.64 eV.", "Up to 8 eV, the mean ε₂, smoothed by 0.1 eV, has peaks of 16 at 2.6 eV and 3.0 at 5.4 eV.", "Light of 589 nm lies above the direct gap, so the index there is the real part of a complex one, which we haven't tested and which can change fast with the wavelength. The mean index doesn't rise from 656 nm to 486, where it is 3.79 and 3.45, so it has no Abbe number.", "Sunlight (AM1.5G) offers 61.1 mA/cm² above the band gap of 0.64 eV, of which a film 500 nm thick on a mirror, with no reflection at its front, absorbs 49.2 by direct transitions. With only the radiative loss of a perfect absorber with that gap, a film's efficiency would be 16.5%.", "Without the coupling, by the same functional and shift, absorption would reach 1 per μm at 1.36 eV, which is 0.42 eV above its band gap of 0.94 eV; at 589 nm the absorption would be 26 per μm and the index 4.06; a film's efficiency would be 20.2%."]}, "run_times": {"this_property": ["r²SCAN single point, 2 runs (4 atoms): 3 s (108 k-points) and 7 s (245 k-points) on 4 vCPUs (AMD EPYC).", "r²SCAN single point with band energies, 3 runs (4 atoms, 196 k-points): from 4 s (bands at 22 k-points) to 17 s (bands at 100 k-points) on 4 vCPUs, summing to 34 s.", "HSE06 single point with band energies (4 atoms, 108 k-points, bands at 6 k-points): 20 s on 16 vCPUs (Intel Xeon).", "r²SCAN+SOC single point with band energies (4 atoms, 108 k-points, with a search for the band edges over many further k-points): 7 s on 16 vCPUs (Intel Xeon).", "r²SCAN+SOC single point with independent-particle optics (4 atoms, 245 k-points, 15,680-point k-mesh for the optics, 98 bands): 6.0 min on 16 vCPUs (Intel Xeon).", "r²SCAN single point with independent-particle optics (4 atoms, 245 k-points, 15,680-point k-mesh for the optics, 49 bands): 30 s on 16 vCPUs (AMD EPYC).", "r²SCAN single point with independent-particle optics (4 atoms, 245 k-points, 49 bands, k·p interpolation between the k-points): 44 s on 4 vCPUs (Intel Xeon).", "Together these used 1.9 vCPU-hours."]}}